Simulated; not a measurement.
{"formula": "AlVMoO6", "space_group": "P4_2nm", "property": "Bader charges", "method": {"name": "r²SCAN+U (U = 1 eV on V and 2.7 eV on Mo), with Bader's analysis of the density", "program": "our DFT code", "known_error": "In our tests on over 100 crystals, our DFT code's and VASP's mean charges of an element differed by 0.01 e in the median, and by about 0.3 e at most, in perchlorates, where our DFT code's match a calculation with all the electrons."}, "notes": ["A Bader charge is not an oxidation state: in a salt it's usually smaller, and in an alloy it also counts how the atoms share the space.", "Our own script averages the atoms' charges, and gives any maximum of the density on a bond between two like atoms of a non-metal or metalloid to those atoms.", "The remaining notes are on the crystal's structure and ground state.", "The gap in r²SCAN+U may be too narrow, but a U on Mo or W can also open a gap in a crystal that is really a metal.", "r²SCAN+U can choose the wrong magnetic order, or give one to a crystal that really has none.", "A U can give moments to a compound with one d electron that really has none, as it does the metal SrVO₃, and VO₂, whose ions really pair."], "structure": {"cell": {"a": 4.471, "c": 8.946}, "sites": [["Al", "2a", 0, 0, 0], ["V", "2a", 0, 0, 0.3374], ["Mo", "2a", 0, 0, 0.6648], ["O", "4c", 0.1976, 0.1976, 0.1626], ["O", "4c", 0.2016, 0.2016, 0.8382], ["O", "4c", 0.2036, 0.2036, 0.4971]], "relaxed_in": "r²SCAN+U (U = 1 eV on V and 2.7 eV on Mo)", "starting_structure": "a calculated one from the Alexandria database"}, "values": {"mean_charges_e": {"Al": 2.6, "V": 2.26, "Mo": 2.72, "O": -1.26}, "mean_basin_volumes_Å3": {"Al": 3.2, "V": 6.9, "Mo": 9.2, "O": 11.7}}, "ground_state": {"method": "r²SCAN+U", "program": "our DFT code", "energy_above_hull_meV_per_atom": 21, "magnetic_order": "antiferromagnetic"}, "run_times": {"this_property": ["Our DFT code, r²SCAN+U single point with Bader charges (18 atoms, 216 k-points, spin-polarised): 49 s on 16 vCPUs (AMD EPYC)."]}}